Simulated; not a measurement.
{"formula": "Ti5WC6", "space_group": "C2/m", "property": "plasma frequency and Fermi velocity", "method": {"name": "r²SCAN", "program": "The DFT code and BoltzTraP2 26.3.1", "known_error": "In our tests on 28 metals, its plasma frequencies missed the measured ones by 13% in the median and were mostly too high, most of all in the magnets Fe and FeSn, at 1.7 and 2.6 times the measured."}, "notes": ["BoltzTraP2 interpolated the bands from 464 irreducible k-points. The sums over the Fermi surface are at 300 K, without spin–orbit coupling. The plasma frequency is Drude's, unscreened. All electrons are taken to have one mean free path λ, which isn't calculated. Correlations that make electrons heavier are left out."], "values": {"plasma_frequency_eV": 4.78, "rms_fermi_velocity_1e5_m_per_s": 5.55, "resistivity_times_mean_free_path_1e-16_ohm_m2": 12.5, "lowest_plasma_frequency_eV": 4.48, "highest_plasma_frequency_eV": 5.08, "resistivity_times_mean_free_path_along_best_axis_1e-16_ohm_m2": 11.2, "resistivity_times_mean_free_path_along_worst_axis_1e-16_ohm_m2": 13.8}, "structure": {"cell": {"a": 5.297, "b": 9.177, "c": 5.298, "beta": 109.47}, "sites": [["Ti", "2a", 0, 0, 0], ["Ti", "4g", 0, 0.3316, 0], ["Ti", "4h", 0, 0.1665, 0.5], ["W", "2d", 0, 0.5, 0.5], ["C", "4i", 0.251, 0, 0.7491], ["C", "8j", 0.2491, 0.3339, 0.7487]], "relaxed_in": "r²SCAN", "starting_structure": "a calculated one from the Alexandria database"}, "ground_state": {"method": "r²SCAN", "program": "dft", "energy_above_hull_meV_per_atom": 0, "magnetic_order": "none"}, "notes_on_the_results": {"notes": ["The plasma frequency is 5.08 eV along [10−1], 4.75 along [101] and 4.48 along b, with a root mean square of 4.78. On their own k-mesh, these sums have 0.29 states per eV and atom at the Fermi level.", "The resistivity times λ is 11.2 × 10⁻¹⁶ Ω m² at 3° from [10−1], 12.9 at 3° from [101] and 13.8 along b, with a harmonic mean of 12.5."]}, "run_times": {"this_property": ["r²SCAN single point with band energies, 3 runs (12 atoms, 420 k-points): from 13 s (bands at 464 k-points) to 17 s (bands at 320 k-points) on 16 vCPUs (AMD EPYC), summing to 44 s.", "BoltzTraP2, band interpolation and Boltzmann transport, 2 runs (12 atoms, 6 bands): 8 s (183 irreducible k-points) and 9 s (464 irreducible k-points) on 4 vCPUs (AMD EPYC).", "Together these used 13 vCPU-minutes."]}}